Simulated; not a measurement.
{"formula": "Bi2PdF8", "space_group": "C2/m", "property": "electric field gradients and quadrupole couplings", "method": {"name": "r²SCAN+rVV10", "program": "dft", "known_error": "In our tests on 74 crystals, none a known magnet or with a U, 83 quadrupole couplings lay typically 10% from the measured ones, but small ones can be far off, and in four salts with nearly degenerate d orbitals Fe's Mössbauer splittings were mostly 1.6 to 3 times too large."}, "notes": ["The gradients are for atoms at rest. Vzz is the tensor's principal value of largest size. A coupling is the size of eQVzz/h, for the isotope's tabulated quadrupole moment Q (Stone, IAEA, INDC(NDS)-0833, 2021, and for Bi arXiv:2503.19488). A site's number counts its element's sites in the structure's order. The gradients are calculated with harder PAW data than usual, which can change the gradients at elements other than Bi by about a tenth.", "Spin–orbit coupling is left out, which can move the gradients at and beside Bi. In our tests it moved some heavy elements' by next to nothing, and Bi's in Bi₂Se₃ by over half.", "The gradients are those of the magnetic state, whose order, uneven filling of the orbitals or slight distortion can give a site a gradient or an asymmetry that the structure's symmetry forbids. Where it makes a site's atoms differ, the largest is given. An NQR line leaves out the hyperfine field of that order, which would split it.", "The remaining notes are on the crystal's structure and ground state.", "Without a U, the gap in r²SCAN+rVV10 of a compound with moments on an open d shell can be several times too narrow.", "r²SCAN+rVV10 can choose the wrong magnetic order, or give one to a crystal that really has none."], "caution": "Some of these results are doubtful; see the notes after them.", "structure": {"cell": {"a": 13.576, "b": 3.68, "c": 5.846, "beta": 103.52}, "sites": [["Bi", "4i", 0.3288, 0, 0.3103], ["Pd", "2a", 0, 0, 0], ["F", "4i", 0.0964, 0, 0.5054], ["F", "4i", 0.1616, 0, 0.9831], ["F", "4i", 0.2907, 0, 0.6677], ["F", "4i", 0.4874, 0, 0.2095]], "relaxed_in": "r²SCAN+rVV10", "starting_structure": "a calculated one from the Alexandria database"}, "values": {"sites": {"Bi": {"Vzz_1e21_V_per_m2": 11.7, "asymmetry": 0.56, "Vzz_axis": "at 60° to its shortest bond (to F)", "isotope": "209Bi", "quadrupole_coupling_size_MHz": 120, "highest_NQR_line_MHz": 19.4}, "Pd": {"Vzz_1e21_V_per_m2": null}, "F1": {"Vzz_1e21_V_per_m2": 7.68, "asymmetry": 0.87}, "F2": {"Vzz_1e21_V_per_m2": 5.58, "asymmetry": 0.06}, "F3": {"Vzz_1e21_V_per_m2": 4.83, "asymmetry": 0.85}, "F4": {"Vzz_1e21_V_per_m2": -7.26, "asymmetry": 0.63}}}, "ground_state": {"method": "r²SCAN+rVV10", "program": "dft", "energy_above_hull_meV_per_atom": 61, "magnetic_order": "antiferromagnetic"}, "notes_on_the_results": {"notes": ["In 10²¹ V/m², Vzz comes out as −4.65 (asymmetry 0.05) at Pd. That isn't given as a value, since it's what is left of large parts that cancel, on which our codes have disagreed.", "By Löwdin's projections, Bi's p orbital along the axis of Vzz holds 0.40 electrons, and the two across it 0.43 each on average. These counts move charge from anions to cations, so they compare only between sites with like neighbours, and to about 0.03 electron. In our tests an imbalance of under 0.2 electron followed the gradient poorly.", "Where the asymmetry is near 1, Vzz's sign and axis say little."]}, "run_times": {"this_property": ["r²SCAN+rVV10 single point with electric field gradients (22 atoms, 150 k-points, spin-polarised, 800 eV cutoff): 83 s on 16 vCPUs (AMD EPYC).", "r²SCAN+rVV10 single point (22 atoms, 150 k-points, spin-polarised): 43 s on 16 vCPUs (AMD EPYC).", "Together these used 34 vCPU-minutes."]}}